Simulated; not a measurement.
{"formula": "ZrNi2Al5", "space_group": "I4/mmm", "property": "surface energy and work function", "of": {"face": "(1 0 1)", "terminations": ["Al, with Al at 0.57 Å and Ni at 1.00 Å beneath it as cut", "Al, with Ni at 0.43 Å beneath it as cut"]}, "method": {"name": "r²SCAN on a slab", "program": "dft", "known_error": "In our r²SCAN tests, work functions were 0.2 eV too low on average and up to 0.7 (37 faces of 16 crystals), and five elements' mean surface energies within 21% of measurement; compounds' are untested."}, "notes": ["The slab has no spin, so any moment that Ni would take up at the face is left out.", "The surface stress is rough: in our test on one face of a metal, it went from 0.8 to 1.9 N/m with the mesh and the thickness.", "The cut breaks 26.7 Al–Al (2.83 to 2.93 Å), 13.3 Ni–Al (2.40 to 2.58 Å), 13.3 Zr–Al (2.83 to 2.93 Å) and 6.7 Ni–Ni (2.84 Å) bonds per nm², for the two new faces together.", "The slab's two sides differ, so its energy and stress are their means, and any pair of numbers is in the order of the terminations.", "The slab is bare and stoichiometric. A learned potential (PET-OMat) chose its cut and starting positions, from which r²SCAN relaxed it, with its middle held. A reconstruction may have been missed, and no other thickness was tried."], "values": {"mean_surface_energy_J_per_m2": 1.95, "work_function_eV": [4.29, 4.54], "mean_tensile_surface_stress_averaged_over_directions_N_per_m": 1.3, "outer_atoms_move_out_from_slab_middle_A": [{"Al": -0.12}, {"Al": -0.09}]}, "structure": {"cell": {"a": 3.999, "c": 14.469}, "sites": [["Zr", "2a", 0, 0, 0], ["Ni", "4e", 0, 0, 0.2394], ["Al", "2b", 0, 0, 0.5], ["Al", "8g", 0, 0.5, 0.1483]], "relaxed_in": "r²SCAN", "starting_structure": "a calculated one from the Materials Project", "slab": {"atoms": 24, "thickness_A": 11.6, "surface_cell": {"a": 4.0, "b": 7.77, "gamma": 104.9}}}, "ground_state": {"method": "r²SCAN", "program": "dft", "energy_above_hull_meV_per_atom": 3, "magnetic_order": "none"}, "notes_on_the_results": {"notes": ["Another cut of this face gives 1.82 J/m²."]}, "run_times": {"this_property": ["The learned potential PET-OMat, first guess at the structure, which DFT may not use (8 atoms): 10 s on 4 vCPUs (AMD EPYC).", "The learned potential PET-OMat, screening and relaxations of candidate slabs, 3 runs (at most 112 atoms): from 38 s (1 face) to 3.2 min (14 faces) on 16 vCPUs (AMD EPYC), summing to 4.5 min.", "r²SCAN relaxation in a fixed cell (40 atoms, 28 k-points, cell with vacuum, 5 steps): 4 s on one H100 GPU.", "r²SCAN relaxation in a fixed cell (16 atoms, 100 k-points, cell with vacuum, 6 steps): 24 s on 4 vCPUs (AMD EPYC 9R45).", "r²SCAN relaxation in a fixed cell (48 atoms, 25 k-points, cell with vacuum, 4 steps): 30 s on 16 vCPUs (AMD EPYC).", "r²SCAN single point, 3 runs: from 18 s (16 atoms, 833 k-points) to 72 s (40 atoms, 60 k-points, cell with vacuum) on 16 vCPUs, summing to 2.1 min.", "r²SCAN single point, 3 runs: from 33 s (16 atoms, 196 k-points, cell with vacuum) to 65 s (8 atoms, 1,800 k-points) on 4 vCPUs (Intel Xeon), summing to 2.2 min.", "r²SCAN relaxation in a fixed cell (24 atoms, 50 k-points, cell with vacuum, 5 steps): 40 s on 16 vCPUs (AMD EPYC).", "r²SCAN single point (24 atoms, 98 k-points, cell with vacuum): 44 s on 16 vCPUs (AMD EPYC).", "r²SCAN single point (8 atoms, 1,666 k-points): 44 s on 4 vCPUs (AMD EPYC).", "Together these used 2.5 vCPU-hours and 4 s of an H100.", "These runs were for 4 cuts of its faces together."]}}